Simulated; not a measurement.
{"formula": "Ag3ClF5", "space_group": "C2/m", "property": "band gap", "method": {"name": "HSE06, without phonons or spin–orbit coupling", "program": "dft", "known_error": "We have no test on such magnets, and in our tests on 44 magnetic insulators of 3d metals HSE06 missed the measured gap by 0.7 eV on average."}, "notes": ["The least direct gap is taken within one spin.", "HSE06's band edges were sought on its k-mesh, at points where the ground state's bands lie at or near their edges, and where its own levels pointed to a narrower gap. So a place that symmetry doesn't fix is usually taken from those bands, and is only rough.", "Coordinates of k are in the reciprocal axes of the conventional cell.", "The remaining notes are on the crystal's structure and ground state.", "Without a U, r²SCAN can turn an insulating oxide or halide with moments into a metal.", "r²SCAN can give a metal moments that are too large, or that the real one lacks, and can choose the wrong order."], "caution": "Some of these results are doubtful; see the notes after them.", "structure": {"cell": {"a": 10.372, "b": 6.947, "c": 8.459, "beta": 109.38}, "sites": [["Ag", "2a", 0, 0, 0], ["Ag", "2c", 0, 0, 0.5], ["Ag", "4i", 0.3299, 0, 0.8324], ["Ag", "4i", 0.3606, 0, 0.3098], ["Cl", "4i", 0.1298, 0, 0.3065], ["F", "4g", 0, 0.2977, 0], ["F", "4i", 0.239, 0, 1.0092], ["F", "4i", 0.427, 0, 0.6527], ["F", "8j", 0.1469, 0.2041, 0.6819]], "relaxed_in": "r²SCAN", "starting_structure": "a calculated one from the Alexandria database"}, "values": {"band_gap_eV": 0.77, "gap_type": "indirect", "valence_top_at": "zone-boundary point k = (0.5, 0.5, 0)", "conduction_bottom_at": "zone-boundary point k = (1, 0, 0)", "least_direct_gap_eV": 1.12, "least_direct_gap_at": "near k = (1, 0.14, 0)", "sizes_of_the_largest_moments_within_atomic_spheres_μB": {"Ag": 0.57, "F": 0.15}}, "ground_state": {"method": "r²SCAN", "program": "dft", "energy_above_hull_meV_per_atom": 41, "band_gap_eV": 0.0, "magnetic_order": "ferrimagnetic", "kind_of_order_is_decided_in_this_method": false}, "notes_on_the_results": {"notes": ["Both edges belong to the spin of the negative moments.", "HSE06's run for the gap ends with other moments than the ground state's: the moment on one Ag goes from 0.10 to 0.44 μB.", "The structure was relaxed as a metal's, since r²SCAN leaves it no gap."]}, "run_times": {"this_property": ["HSE06 single point with band energies, 5 runs (18 atoms, 48 k-points, spin-polarised): from 2.0 min (bands at 8 k-points) to 3.1 min (bands at 10 k-points) on 16 vCPUs (Intel Xeon), summing to 13 min.", "PBEsol+U single point, 2 runs (18 atoms, 15 k-points, spin-polarised): 9 to 12 s each on 4 vCPUs (Intel Xeon).", "PBEsol+U search for the lowest filling of the orbitals (18 atoms, 15 k-points, spin-polarised, light settings): 27 s on 4 vCPUs (Intel Xeon).", "Together these used 3.6 vCPU-hours."]}}